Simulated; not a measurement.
{"formula": "Zr2RhPt", "space_group": "Amm2", "property": "Bader charges", "method": {"name": "r²SCAN, with Bader's analysis of the density", "program": "our DFT code", "known_error": "In our tests on over 100 crystals, our DFT code's and VASP's mean charges of an element differed by 0.01 e in the median, and by about 0.3 e at most, in perchlorates, where our DFT code's match a calculation with all the electrons."}, "notes": ["A Bader charge is not an oxidation state: in a salt it's usually smaller, and in an alloy it also counts how the atoms share the space.", "Our own script averages the atoms' charges, and gives any maximum of the density on a bond between two like atoms of a non-metal or metalloid to those atoms.", "Electrons between the atoms, as in an electride, count as an atom's unless the density has a maximum there.", "The values leave out spin–orbit coupling."], "structure": {"cell": {"a": 4.292, "b": 3.392, "c": 10.248}, "sites": [["Zr", "2a", 0, 0, 0], ["Zr", "2b", 0.5, 0, 0.2843], ["Rh", "2a", 0, 0, 0.7399], ["Pt", "2b", 0.5, 0, 0.5547]], "relaxed_in": "r²SCAN", "starting_structure": "a calculated one from the Open Quantum Materials Database"}, "values": {"mean_charges_e": {"Zr": 1.69, "Rh": -1.54, "Pt": -1.84}, "mean_basin_volumes_Å3": {"Zr": 13.7, "Rh": 22.7, "Pt": 24.6}}, "ground_state": {"method": "r²SCAN", "program": "our DFT code", "energy_above_hull_meV_per_atom": 11, "magnetic_order": "none"}, "run_times": {"this_property": ["Our DFT code, r²SCAN single point with Bader charges (4 atoms, 3,000 k-points): 43 s on 4 vCPUs (AMD EPYC)."]}}